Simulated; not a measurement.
{"formula": "Sr2CeCrO6", "space_group": "P2_1/c", "property": "refractive index and optical absorption", "method": {"name": "r²SCAN+U by independent particles, moved to HSE06's gap, without excitons, local fields, phonons or spin–orbit coupling", "program": "dft", "known_error": "We have no test on magnets, and in our tests on 54 other crystals with direct gaps over 1.2 eV, it missed the refractive index measured below the gap by 3% on average."}, "notes": ["The onsets share the error of HSE06's gap. In our tests on 44 magnetic insulators of 3d metals, HSE06 missed the measured gap, mostly an edge of absorption, by 0.7 eV on average, and was usually too wide.", "Coordinates of k are in the reciprocal axes of the conventional cell.", "The remaining notes are on the crystal's structure and ground state.", "r²SCAN+U can choose the wrong magnetic order, or give one to a crystal that really has none."], "caution": "Some of these results are doubtful; see the notes after them.", "values": {"refractive_index_at_long_wavelengths": 2.2, "electronic_permittivity": 4.85, "refractive_index_at_589_nm": 2.34, "refractive_index_at_589_nm_by_polarisation": {"at 7° from a": 2.28, "along b": 2.31, "nearly perpendicular to the ab plane": 2.41}, "birefringence_at_long_wavelengths": 0.084, "birefringence_at_589_nm": 0.136, "abbe_number": null, "onset_of_direct_absorption_at_1_per_μm_eV": 2.76, "onset_above_band_gap_eV": 0.23, "onset_of_direct_absorption_at_10_per_μm_eV": 2.83, "direct_absorption_at_589_nm_per_μm": 0, "efficiency_of_an_ideal_solar_cell_0.5_μm_thick_by_direct_absorption_percent": 7.8}, "structure": {"cell": {"a": 5.79, "b": 5.774, "c": 9.939, "beta": 125.34}, "sites": [["Sr", "4e", 0.2595, 0.0269, 0.7515], ["Ce", "2a", 0, 0, 0], ["Cr", "2d", 0.5, 0, 0.5], ["O", "4e", 0.2012, 0.0138, 0.2713], ["O", "4e", 0.2732, 0.7104, 0.0383], ["O", "4e", 0.3389, 0.2408, 0.0379]], "relaxed_in": "r²SCAN+U (U = 1 eV on Ce and 1 eV on Cr)", "starting_structure": "a calculated one from the Alexandria database"}, "ground_state": {"method": "r²SCAN+U", "program": "dft", "energy_above_hull_meV_per_atom": 71, "magnetic_order": "ferromagnetic"}, "notes_on_the_results": {"notes": ["Every transition is moved up by 1.67 eV, which makes the least direct gap 2.54 eV, as in HSE06. That is also its band gap, to within 0.02 eV.", "The transition across r²SCAN+U's least direct gap, at a point near k = (0.5, 0.45, 0), is forbidden or nearly so: its Kane energy 2|p|²/m is under 0.01 eV. No transition at that point up to 3.0 eV higher has a mean Kane energy of 1 eV.", "Some polarisation reaches 1 per μm at 2.68 eV, and at 2.79 eV all of them do, a spread of 0.11 eV. The first polarisation lies nearly perpendicular to the ab plane and the last along b, 90° apart.", "Up to 10 eV, the mean ε₂, smoothed by 0.1 eV, has 5 peaks, of which the lowest in energy and the most prominent are 3.4 at 2.9 eV, 2.4 at 4.2 eV, 4.5 at 5.5 eV and 4.6 at 8.9 eV.", "The mean index rises by 0.1980 from 656 to 486 nm, for an Abbe number of 6.7, which doesn't count, since the crystal absorbs at or near those wavelengths.", "Sunlight (AM1.5G) offers 5.8 mA/cm² above the band gap of 2.53 eV, of which a film 500 nm thick on a mirror, with no reflection at its front, absorbs 3.8. With only the radiative loss of a perfect absorber with that gap, a film's efficiency would be 7.8%. That is as uncertain as the absorption near the edge.", "The shift exceeds the gap that it corrects, so the strength of the absorption near the edge is uncertain. Where that absorption is strong, the index is uncertain too, even at long wavelengths. In a magnet one shift for all transitions is crude, and those within an ion's own shell, which colour many such crystals, are missing. r²SCAN+U misplaces the f levels of Ce, so the transitions from or to them are unreliable.", "The remaining notes are on the crystal's structure and ground state.", "Learned potentials relaxed some other structures of this formula and put them higher, and DFT didn't calculate them, so one may still be lower.", "In our tests on oxides of tetravalent or pentavalent Cr, so narrow a gap in r²SCAN with a U was typically a quarter of HSE06's. So it may be several times too narrow, though the only one that we could set against measurement was too wide."]}, "run_times": {"this_property": ["HSE06 single point with band energies (20 atoms, 36 k-points, bands at 8 k-points, spin-polarised): 7.6 min on 16 vCPUs (Intel Xeon).", "r²SCAN+U single point with independent-particle optics, 2 runs (20 atoms, 192 k-points, spin-polarised): 1.8 min (1 k-point for the optics, 80 empty bands) and 28 min (113 empty bands, k·p interpolation between the k-points) on 16 vCPUs (Intel Xeon).", "Together these used 9.9 vCPU-hours."]}}